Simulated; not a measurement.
{"formula": "SnP2O7", "space_group": "P2_1/c", "property": "orbital make-up of the electronic states", "method": {"name": "r²SCAN, with Löwdin's projections of the states", "program": "our DFT code", "known_error": "In our tests on 61 crystals, our DFT code and VASP agreed within 0.05 eV on a centre and 1 point on a share nine times in ten, but another choice of orbitals often changes a share by 10 to 60% of itself, and typically moves a centre by 0.1 eV, or by 0.3 for an early metal's d and 0.7 for a metal's p."}, "notes": ["Our DFT code projects the states on free atoms' orbitals, made orthogonal by Löwdin's method, and our own script averages over energy, so counts and shares are approximate.", "A shell's centre is the mean energy of the middle 80% of its filled states, over all its element's atoms, and its marks are the means around their 10% and 90% points. Its count includes its share of the bonds, so a formally empty shell has one too.", "What a shell has below the lowest energy that is counted, as in the 2s bands of N, O and F, is left out, so its count can be short.", "Energies are from the valence-band top, and states are counted down to −12 eV, or −17 for Sn 5s. A shell may have gaps between its marks, so its centre is a mean and needn't be a level. Weight in a distant band can pull a mark far out, and the centre too.", "The shares of the highest filled and the lowest empty state are means over any states that are degenerate with them. Those within 0.3 eV can differ, since a flatter band nearby can outweigh that state.", "The rest of the states lies in shells that aren't named, such as most elements' outer s, or in no orbital, as between the atoms.", "These states are calculated without spin–orbit coupling, which would split Sn 5p.", "The remaining notes are on the crystal's structure and ground state.", "The gap in r²SCAN is typically 20 to 30% too narrow, by our tests."], "structure": {"cell": {"a": 8.2, "b": 5.222, "c": 13.45, "beta": 108.99}, "sites": [["Sn", "4e", 0.2315, 0.2474, 0.1474], ["P", "4e", 0.2004, 0.7419, 0.4808], ["P", "4e", 0.3255, 0.7278, 0.3014], ["O", "4e", 0.0264, 0.6945, 0.902], ["O", "4e", 0.2126, 0.0353, 0.0175], ["O", "4e", 0.2153, 0.5611, 0.7347], ["O", "4e", 0.2401, 0.0328, 0.7732], ["O", "4e", 0.2612, 0.5738, 0.0718], ["O", "4e", 0.3375, 0.7238, 0.9205], ["O", "4e", 0.4917, 0.2284, 0.1997]], "relaxed_in": "r²SCAN", "starting_structure": "a calculated one from the Materials Project"}, "values": {"filled_shells": {"Sn 5s": {"electrons_per_atom": 0.6, "centre_eV": -8.3, "lower_mark_eV": -10.1, "upper_mark_eV": -4.5}, "Sn 5p": {"electrons_per_atom": 0.9, "centre_eV": -5.6, "lower_mark_eV": -7.8, "upper_mark_eV": -2.4}, "P 3p": {"electrons_per_atom": 1.1, "centre_eV": -5.25, "lower_mark_eV": -8.7, "upper_mark_eV": -2.3}, "O 2p": {"electrons_per_atom": 5.0, "centre_eV": -2.69, "lower_mark_eV": -7.1, "upper_mark_eV": -0.4}}, "shares_within_0.3_eV_of_the_valence_band_top_percent": {"O 2p": 98, "the rest": 1}, "shares_within_0.3_eV_of_the_conduction_band_bottom_percent": {"Sn 5s": 46, "O 2p": 16, "P 3p": 1, "Sn 5p": 1, "the rest": 35}, "shares_of_the_highest_filled_state_percent": {"O 2p": 99, "the rest": 1}, "shares_of_the_lowest_empty_state_percent": {"Sn 5s": 46, "O 2p": 15, "P 3p": 1, "the rest": 38}}, "ground_state": {"method": "r²SCAN", "program": "our DFT code", "energy_above_hull_meV_per_atom": 0, "magnetic_order": "none"}, "run_times": {"this_property": ["Our DFT code, r²SCAN single point with density of states (40 atoms, 60 k-points, 385-point k-mesh for the density of states): 75 s on 16 vCPUs (Intel Xeon)."]}}